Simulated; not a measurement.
{"property": "core-level binding energies and their shifts (XPS)", "surface": "α-cristobalite SiO₂(101) with 4.9 Cl per nm²", "species": "GaMe3 (trimethylgallium), after a reaction on the surface. It is split into C2H6ClGa (with Cl from the slab, with no bond to the surface) and CH3 (bonded to the surface's Si). Within the adsorbate 1 Ga–C bond opened. Within the slab 1 Si–Cl bond opened.", "structure_from": "r²SCAN+rVV10 in our DFT code relaxed it, after a search with a learned potential. That search was for the whole adsorbate and met this product on the way, so other products may lie lower, and the barrier to it wasn't calculated. In that functional it lies at -1.21 eV from the clean slab and the free adsorbate.", "series": ["Core levels of the products of the adsorption of the compounds MMe3 on α-cristobalite SiO₂(101) with 4.9 Cl per nm², changing the central atom M", "Core levels of the products of the adsorption of GaMe3 on α-cristobalite SiO₂(101), changing how the surface is ended"], "slab": "The slab was cut from the bulk crystal, with two sheets of tetrahedra. Its lowest layers are held at the bulk's places, and their cut bonds are capped with H. Its top was annealed with the learned potential PET-MAD-S 1.6, and r²SCAN+rVV10 then chose among several forms. Here its cell has 56 O, 32 Si, 17 H, 8 Cl, Ga and 3 C in all, on 1.63 nm², which makes 0.61 of the added species per nm².", "definition": "A binding energy is the energy that takes one electron out of that atom's core shell, with the other electrons relaxed and the nuclei held, as in the main line of an X-ray photoelectron spectrum (XPS). It counts from the clean face's vacuum level, with the substrate's own lines held where they are on the clean face, as spectra are aligned in practice. A measured spectrum counts from the sample's Fermi level, and so lies several eV lower, so it's the distances between the lines here, the substrate's included, that compare with one. A shift is this line less the other, so that a positive one is a higher binding energy. Its initial-state part is the change in the depth of the shell's Kohn–Sham level without a hole, and its final-state part is the rest, which is negative where the hole is better screened. Satellites, multiplets and vibrations are left out.", "method": "Plane-wave PAW DFT in VASP 6.6.1, in r²SCAN, HSE06 and PBEsol, all on that one structure, with a cutoff of 450 eV, real-space projectors, Gaussian smearing of 0.05 eV, the Γ point, and the Coulomb kernel cut off across the vacuum. The PAW files are O, Si_GW, H, Cl_GW, Ga_d and C. Each energy is the difference of two self-consistent total energies, with and without the hole (ΔSCF). The hole is spherical and has no spin, and the rest of the core is frozen. The runs have no spin. The electron leaves the slab. Our own classical correction turns the thin slab, with a hole in every cell, into a thick solid with one hole. It treats the hole as a charge in a layered dielectric (after Komsa and Pasquarello, Phys. Rev. Lett. 110, 095505, 2013), whose permittivity is the slab's own answer to a field in r²SCAN. With a hole the bands' fillings are held, with few or no empty bands, so VASP's warnings of too few bands and of their order are expected. The energy is minimised until a step gains under 3 meV, or for at most 16 steps (twice, if those still gain over 30), in PBEsol from the ground state's orbitals, and then in each other functional from the last one's. That aims at the state which grows out of the ground state, though where the hole pulls an empty level down, electrons can drift into it. Charges are Bader's, from critic2, and count the hole's own. They're only a rough guide to a shift, since a hole makes its atom's basin swell, and the border between two atoms of one element moves easily. So a species' gain of Bader electrons overstates what the hole draws from the slab, most of all where its atom is bonded to the surface. A bond here is a distance within about 0.4 Å of the sum of two covalent radii.", "scale": "The calculation gives only differences, so each functional is made to match one measured line of each element, which no shift depends on: Ga 2p3/2 at 1116.4 eV from the Fermi level in gallium (as given by the X-Ray Data Booklet), with HSE06 made to match r²SCAN on GaMe3 gas instead; C 1s at 290.84 eV in CH4 gas (as given by Wang and Chong, 2025); Si 2p3/2 at 107.1 eV in SiH4 gas (our estimate from the 107.3 eV that Ozaki et al., 2016 give for Si 2p, which we take for the doublet's centre); Cl 2p3/2 at 207.39 eV in HCl gas (as given by Beach, 1985); O 1s at 539.9 eV in H2O gas (as given by Ozaki et al., 2016). ", "known_errors": "Our lab check was on OH, water and small molecules on oxides, half of them on TiO₂. r²SCAN missed 14 measured shifts between two lines of one element in one sample by 0.30 eV on average, or 11% of their mean size (HSE06 by 0.31 eV and PBEsol by 0.29 eV), and by 1.1 at most, and had the right sign in 14 of the 14 of 0.2 eV or more. It missed 4 distances between lines of unlike elements by 0.34 eV on average, or 0.16% (HSE06 by 0.26 eV and PBEsol by 0.53 eV), and by 0.5 at most. That met our own marks. It had no case like this one, with such a species on this sort of substrate, so these values' errors may be larger. The scale of Ga is set in a metallic crystal, and carries over to other materials less well. On such scales r²SCAN's binding energies of gases were off from measurements by -0.1 to +0.1 eV for Sn, -1.2 to -0.3 eV for Ti, -1.1 to -0.3 eV for Cr, +0.3 to +0.4 eV for Fe and +0.2 to +0.9 eV for Co (at most 0.3%), and no other element was tested. A distance between such a line and another element's has that error too, and shifts between like compounds should be surer. On the molecules by which we chose the PAW files, r²SCAN's shifts differed on average from those of all-electron PySCF, whose whole core relaxes, by 0.04 eV for Ga (2%; 4 molecules; 0.29 eV in the final-state part alone), 0.05 eV for C (1%; 10 molecules; 0.03 eV in the final-state part alone), 0.18 eV for Si (7%; 6 molecules; 0.11 eV in the final-state part alone), 0.09 eV for Cl (3%; 7 molecules; 0.03 eV in the final-state part alone) and 0.03 eV for O (2%; 8 molecules; 0.05 eV in the final-state part alone). In tests on a few insulators and semiconductors, a line moved by 0.03 eV on average and 0.16 at most with the holes twice as far apart, at the same coverage (21 holes, in PBEsol); by 0.03 eV on average and 0.10 at most with a thicker slab (9 holes, in PBEsol); by 0.01 eV on average and 0.08 at most with a finer k-mesh (15 holes, in PBEsol); by 0.03 eV on average and 0.13 at most with a cutoff of 600 eV and exact projectors (9 holes, in r²SCAN). Between our thin slabs of one compound, the distance of the substrate's own lines from each other varies by up to about 0.4 eV (0.7 in SrTiO₃). No shift of a surface species from a free molecule was checked against measurements, and such a one also has the error of the face's vacuum level. The lines are for this coverage, and include the field of the species in the other cells. In three PBEsol tests outside metals, a quarter of the coverage moved a line by 0.14 to 0.37 eV, or 14 to 27% of the species' change to the vacuum level. A line also depends on its structure: bonds 0.02 Å shorter moved one molecule's Hf 4f by 0.22 eV.", "substrate": {"about": "Its own lines are of a hole on one atom near the clean slab's middle, which is only 5 Å under its outermost atoms, moved by their initial-state shifts to the mean of that element's atoms there.", "binding_energy_eV": {"Si 2p3/2": {"r²SCAN": 109.04, "HSE06": 109.07, "PBEsol": 108.77}, "O 1s": {"r²SCAN": 538.46, "HSE06": 538.41, "PBEsol": 538.41}}, "electronic_permittivity_in_the_slab's_middle_in_r²SCAN": 2.2, "change_of_the_vacuum_level_from_the_clean_face's_in_r²SCAN_eV": -0.33}, "lines": [{"line": "Ga 2p3/2", "atom": "Ga1", "which_is": "Ga in C2H6Ga, bonded to 2 C, and to Cl of the surface", "atoms_like_it_with_itself": 1, "bond_lengths_ang": {"C": [1.94, 1.94], "surface Cl": [2.19]}, "height_over_the_clean_face's_outermost_heavy_atom_ang": 1.8, "binding_energy_eV": {"r²SCAN": 1123.46, "HSE06": 1123.48, "PBEsol": 1123.26}, "shifts": [{"from": "free GaMe3's Ga bonded to 3 C", "eV": {"r²SCAN": 0.3, "HSE06": 0.33, "PBEsol": 0.18}, "initial-state_part_in_r²SCAN_eV": 1.05, "final-state_part_in_r²SCAN_eV": -0.75}], "in_r²SCAN": {"bader_charge_without_and_with_the_hole_e": [1.33, 1.6], "species'_gain_of_bader_electrons_with_the_hole": 0.28, "correction_for_the_hole's_images_already_included_eV": 2.26}}, {"line": "C 1s", "atom": "C2", "which_is": "C in CH3, bonded to 3 H, and to Si of the surface", "atoms_like_it_with_itself": 1, "bond_lengths_ang": {"H": [1.09, 1.09, 1.09], "surface Si": [1.83]}, "height_over_the_clean_face's_outermost_heavy_atom_ang": -0.6, "binding_energy_eV": {"r²SCAN": 289.63, "HSE06": 289.67, "PBEsol": 289.63}, "shifts": [{"from": "free GaMe3's C bonded to 3 H and Ga", "eV": {"r²SCAN": 0.06, "HSE06": 0.07, "PBEsol": -0.05}, "initial-state_part_in_r²SCAN_eV": 0.7, "final-state_part_in_r²SCAN_eV": -0.64}], "in_r²SCAN": {"bader_charge_without_and_with_the_hole_e": [-0.76, -1.47], "species'_gain_of_bader_electrons_with_the_hole": 0.21, "correction_for_the_hole's_images_already_included_eV": 2.03}}, {"line": "C 1s", "atom": "C3", "which_is": "C in C2H6Ga, bonded to 3 H and Ga", "atoms_like_it_with_itself": 2, "bond_lengths_ang": {"H": [1.09, 1.09, 1.09], "Ga": [1.94]}, "height_over_the_clean_face's_outermost_heavy_atom_ang": 1.6, "binding_energy_eV": {"r²SCAN": 289.53, "HSE06": 289.55, "PBEsol": 289.56}, "shifts": [{"from": "free GaMe3's C bonded to 3 H and Ga", "eV": {"r²SCAN": -0.04, "HSE06": -0.04, "PBEsol": -0.11}, "initial-state_part_in_r²SCAN_eV": 0.75, "final-state_part_in_r²SCAN_eV": -0.79}], "in_r²SCAN": {"bader_charge_without_and_with_the_hole_e": [-0.42, -1.24], "species'_gain_of_bader_electrons_with_the_hole": 0.15, "correction_for_the_hole's_images_already_included_eV": 2.26}}, {"line": "Si 2p3/2", "atom": "Si4", "which_is": "surface Si bonded to 3 O, and to C of the species", "atoms_like_it_with_itself": 1, "bond_lengths_ang": {"O": [1.63, 1.64, 1.64], "species C": [1.83]}, "height_over_the_clean_face's_outermost_heavy_atom_ang": -2.3, "binding_energy_eV": {"r²SCAN": 108.17, "HSE06": 108.2, "PBEsol": 107.96}, "shifts": [{"from": "the substrate's own line", "eV": {"r²SCAN": -0.87, "HSE06": -0.87, "PBEsol": -0.81}, "initial-state_part_in_r²SCAN_eV": -0.79, "final-state_part_in_r²SCAN_eV": -0.08}], "in_r²SCAN": {"bader_charge_without_and_with_the_hole_e": [3.12, 3.01], "correction_for_the_hole's_images_already_included_eV": 1.96}}, {"line": "Cl 2p3/2", "atom": "Cl5", "which_is": "surface Cl bonded to Ga of the species", "atoms_like_it_with_itself": 1, "bond_lengths_ang": {"species Ga": [2.19]}, "height_over_the_clean_face's_outermost_heavy_atom_ang": 0.7, "binding_energy_eV": {"r²SCAN": 204.13, "HSE06": 204.1, "PBEsol": 204.12}, "in_r²SCAN": {"bader_charge_without_and_with_the_hole_e": [-0.64, 0.08], "correction_for_the_hole's_images_already_included_eV": 2.19}}], "agreement_of_the_functionals": {"shifts_whose_sign_they_agree_on": 2, "shifts_whose_sign_they_disagree_on": 0, "other_shifts_within_0.1_eV_of_zero_in_one_or_more": 2, "their_mean_span": "0.10 eV, or 32% of the shifts' mean size"}, "clean_face's_top_atoms'_binding_energies_in_r²SCAN_eV": ["Cl bonded to Si, 0.0 Å deep: 205.94", "Si bonded to 3 O and Cl, 1.9 Å deep: 109.19", "Si bonded to 4 O, 2.9 Å deep: 109.10", "Cl bonded to Si, 0.4 Å deep: 205.95", "Si bonded to 3 O and Cl, 2.4 Å deep: 109.21"], "structure": {"about": "In Å, with z along the outward normal. The atoms with lines are numbered, and the rest of the species and the slab's nearest atoms follow.", "cell_ang": [[12.857, 0.0, 0.0], [-2.052, 12.692, 0.0], [0.0, 0.0, 23.0]], "atoms": ["Ga1 0.00 0.00 0.00", "C2 3.58 1.95 -2.45", "C3 -0.28 1.90 -0.27", "Si4 3.61 1.28 -4.15", "Cl5 1.73 -0.74 -1.14", "H 0.48 2.46 0.28", "H -1.26 2.22 0.07", "H -0.17 2.14 -1.33", "H 2.77 2.68 -2.35", "H 4.52 2.45 -2.20", "H 3.41 1.15 -1.73", "C -0.65 -1.33 1.26", "H -0.01 -1.33 2.14", "H -1.68 -1.12 1.57", "H -0.61 -2.31 0.80", "O 4.51 -0.07 -4.30", "O 4.23 2.36 -5.20", "O 2.12 0.88 -4.70", "O -0.33 0.80 -3.70", "Cl 7.27 2.33 -1.83", "Cl -1.96 -0.84 -1.85", "O 0.79 3.10 -4.34", "O 6.19 3.87 -4.16", "Cl 3.50 5.52 -1.83", "Si 0.66 1.54 -4.74", "Si 4.35 -1.61 -4.73", "Cl -0.20 5.02 -2.30", "Si 4.95 3.80 -5.20", "Si 7.49 3.03 -3.72", "O 3.41 -2.41 -3.69", "Cl 1.85 -4.15 -1.88", "O 3.92 4.96 -4.76"]}, "run_times": ["the ground state of a slab in VASP, in PBEsol and then r²SCAN and then HSE06, with its answer to a field (117 atoms): 1,186 s on 16 vCPUs (AMD EPYC).", "a core hole of a slab in VASP, in PBEsol and then r²SCAN and then HSE06, 5 runs (117 atoms): 717 to 1,849 s each on 16 vCPUs (AMD EPYC, Intel Xeon)."]}